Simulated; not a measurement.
{"formula": "C22H16N2O2", "space_group": "P-1", "property": "band gap", "method": {"name": "HSE06, without phonons or spin–orbit coupling, but for the values that name the coupling", "program": "dft", "known_error": ""}, "notes": ["Coordinates of k are in the reciprocal axes of the conventional cell."], "structure": {"cell": {"a": 3.825, "b": 6.232, "c": 15.616, "alpha": 94.73, "beta": 91.43, "gamma": 98.74}, "sites": [["C", "2i", 0.0331, 0.413, 0.2883], ["C", "2i", 0.0991, 0.3614, 0.8556], ["C", "2i", 0.1113, 0.7415, 0.2132], ["C", "2i", 0.1814, 0.2431, 0.9316], ["C", "2i", 0.1786, 0.6945, 0.7821], ["C", "2i", 0.1843, 0.6333, 0.2854], ["C", "2i", 0.2409, 0.5835, 0.852], ["C", "2i", 0.2943, 0.3995, 0.4279], ["C", "2i", 0.341, 0.2826, 0.4983], ["C", "2i", 0.4125, 0.7457, 0.3559], ["C", "2i", 0.458, 0.6204, 0.4295], ["H", "2i", 0.044, 0.8499, 0.6399], ["H", "2i", 0.0462, 0.0748, 0.9249], ["H", "2i", 0.1022, 0.3221, 0.9918], ["H", "2i", 0.225, 0.912, 0.2135], ["H", "2i", 0.225, 0.1128, 0.4974], ["H", "2i", 0.2931, 0.8636, 0.7787], ["H", "2i", 0.4098, 0.6675, 0.9051], ["H", "2i", 0.4658, 0.2398, 0.9385], ["O", "2i", 0.44, 0.0623, 0.6457], ["N", "2i", 0.0921, 0.3038, 0.3577]], "relaxed_in": "r²SCAN+rVV10", "starting_structure": "a measured one from the Crystallography Open Database"}, "values": {"band_gap_eV": 1.81, "gap_type": "indirect", "valence_top_at": "zone-boundary point k = (0.5, −0.5, 0)", "conduction_bottom_at": "zone-boundary point k = (0, 0.5, 0)", "least_direct_gap_eV": 1.99, "least_direct_gap_at": "zone-boundary point k = (0, 0.5, 0)", "band_gap_with_spin_orbit_eV": 1.81}, "ground_state": {"method": "r²SCAN+rVV10", "program": "dft", "energy_above_hull_meV_per_atom": 142, "band_gap_eV": 1.28, "magnetic_order": "none"}, "notes_on_the_results": {"notes": ["Spin–orbit coupling doesn't change the gap in r²SCAN on this structure, and so is taken not to change HSE06's."]}, "run_times": {"this_property": ["HSE06 single point with band energies (42 atoms, 56 k-points, bands at 6 k-points): 38 s on 32 vCPUs (Intel Xeon).", "r²SCAN single point, 2 runs (42 atoms): 5 s (30 k-points) and 9 s (108 k-points) on 16 vCPUs (AMD EPYC).", "r²SCAN single point with band energies, 3 runs (42 atoms, 30 k-points): from 6 s (bands at 15 k-points) to 10 s (bands at 66 k-points) on 16 vCPUs (AMD EPYC), summing to 26 s.", "r²SCAN+SOC single point with band energies (42 atoms, 30 k-points, with a search for the band edges over many further k-points): 19 s on 16 vCPUs (AMD EPYC).", "Together these used 36 vCPU-minutes.", "Of these, the runs added for a study of the band edges with spin–orbit coupling (methods run: r²SCAN, r²SCAN+SOC) used 16 vCPU-minutes.", "A calculation may also rest on runs that weren't added for it."]}}